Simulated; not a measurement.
{"formula": "Cs2KSn2Cl7", "space_group": "I4/mmm", "property": "relaxed structure and formation energy", "method": {"name": "r²SCAN+rVV10", "program": "dft"}, "notes": ["A learned potential took the relaxation's first steps, and DFT finished it. No distortion of lower symmetry was looked for, except any that an order of spins or orbitals brings, so the crystal may be unstable against one.", "The values with spin–orbit coupling rest on a further run, with no atom moved. All the others leave it out.", "The hull is built from a list of measured and predicted phases of these elements, in the same method. Most of those were relaxed by a learned potential and then loosely by DFT, which in a few left the potential's cell as it was.", "A label such as Cl1 counts that element's sites, in the structure's order.", "The formation energy is relative to bcc Cs, bcc K, grey Sn and Cl₂ molecules.", "Our list of phases has no other structure of this formula, so none was compared.", "The gap of a halide in r²SCAN+rVV10 is typically 25 to 35% too narrow, by our tests.", "With spin–orbit coupling a gap in r²SCAN+rVV10 is usually too narrow, so it needn't be nearer the real one than the gap without."], "structure": {"cell": {"a": 5.484, "c": 27.827}, "sites": [["Cs", "4e", 0, 0, 0.1792], ["K", "2a", 0, 0, 0], ["Sn", "4e", 0, 0, 0.4013], ["Cl", "2b", 0, 0, 0.5], ["Cl", "4e", 0, 0, 0.3006], ["Cl", "8g", 0, 0.5, 0.0906]], "relaxed_in": "r²SCAN+rVV10", "before_relaxation": {"source": "a calculated one from the Alexandria database", "space_group": "I4/mmm", "cell": {"a": 5.602, "c": 28.423}, "sites": [["Cs", "4e", 0, 0, 0.1811], ["K", "2a", 0, 0, 0], ["Sn", "4e", 0, 0, 0.4013], ["Cl", "2b", 0, 0, 0.5], ["Cl", "4e", 0, 0, 0.3023], ["Cl", "8g", 0, 0.5, 0.0935]]}}, "values": {"formation_energy_eV_per_atom": -1.745, "energy_above_hull_meV_per_atom": 73, "cohesive_energy_eV_per_atom": 3.29, "band_gap_eV": 1.51, "gap_is_direct": true, "least_direct_gap_eV": 1.51, "density_g_per_cm3": 3.14, "volume_Å3_per_atom": 34.87, "magnetic_order": "none", "formation_energy_with_spin_orbit_eV_per_atom": -1.74, "band_gap_with_spin_orbit_eV": 1.3, "least_direct_gap_with_spin_orbit_eV": 1.3, "dimensions_of_bonding": 3, "is_polar": false, "nearest_neighbours_Å": {"Sn–Cl": 2.75, "Cs–Cl": 3.38, "K–Cl": 3.73}, "neighbours": {"Cs": "9 Cl (1 at 3.38, 4 at 3.69 and 4 at 3.92 Å)", "K": "12 Cl (8 at 3.73 and 4 at 3.88 Å) [KCl₁₂ cuboctahedron]", "Sn": "6 Cl (5 at 2.75 and 1 at 2.80 Å) [SnCl₆ octahedron, angles 85 to 95°]", "Cl1": "2 Sn at 2.75 Å (180° apart) and 4 K at 3.88 Å", "Cl2": "1 Sn at 2.80 Å and 5 Cs (1 at 3.38 and 4 at 3.92 Å)", "Cl3": "2 Sn at 2.75 Å (171° apart), 2 Cs at 3.69 Å and 2 K at 3.73 Å"}, "lowest_mixture_of_other_formulas": [{"formula": "CsSnCl3", "space_group": "P2_1/c", "share_of_atoms": 0.833, "formation_energy_eV_per_atom": -1.724, "structure_is_from": "the Materials Project"}, {"formula": "KCl", "space_group": "Fm-3m", "share_of_atoms": 0.167, "formation_energy_eV_per_atom": -2.288, "structure_is_from": "the Materials Project"}], "energy_above_that_mixture_meV_per_atom": 73}, "notes_on_the_results": {"notes": ["Through its 6 Cl, Sn shares corners with 5 Sn (Sn–Cl–Sn 171 to 180°). That count leaves out Cs and K.", "No moments survive from a start with parallel spins.", "The band gap is direct, at the zone-boundary point k = (0.5, 0.5, 0). Here k is in the reciprocal axes of the conventional cell."], "on_the_method": {"known_error": "On compounds with a large volume per atom in our tests, it missed measured formation enthalpies by 0.06 eV per atom and volumes by 1.7% on average. Its competing phases and elements may have used any of our builds. Put on one zero, their energies agreed within 0.13 meV per atom in nine of ten, but about one magnetic run in fifty ended in another state."}}, "run_times": {"relaxation_and_ground_state": ["The learned potential PET-MAD, first guess at the structure, which DFT may not use (12 atoms): 16 s on 4 vCPUs (AMD EPYC).", "r²SCAN+rVV10 single point, 2 runs (12 atoms, 25 k-points): 7 s and 17 s (spin-polarised) on 4 vCPUs (Intel Xeon).", "r²SCAN+rVV10 relaxation (12 atoms, 25 k-points, 8 steps): 21 s on 4 vCPUs (Intel Xeon).", "r²SCAN+rVV10 relaxation (12 atoms, 100 k-points, 3 steps): 7 s on 16 vCPUs (Intel Xeon).", "r²SCAN+rVV10 single point with band energies (12 atoms, 25 k-points, bands at 29 k-points): 6 s on 16 vCPUs (Intel Xeon).", "r²SCAN+rVV10 single point with band energies, 5 runs (12 atoms, 25 k-points, bands at 7 k-points): 10 to 14 s each on 4 vCPUs (Intel Xeon), summing to 59 s.", "r²SCAN+rVV10+SOC single point with band energies, 2 runs (12 atoms, 25 k-points): 9 s (bands at 7 k-points) and 11 s (with a search for the band edges over many further k-points) on 16 vCPUs (Intel Xeon).", "Together these used 17 vCPU-minutes."]}}